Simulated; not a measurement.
{"formula": "W3Al8", "space_group": "C2/m", "property": "relaxed structure and formation energy", "method": {"name": "r²SCAN", "program": "our DFT code", "known_error": "On alloys and other crystals with few anions or none in our tests, it missed measured formation enthalpies by 0.05 eV per atom and volumes by 1.5% on average. Its competing phases and elements may have used any of our builds. Put on one zero, their energies agreed within 0.13 meV per atom in nine of ten, but about one magnetic run in fifty ended in another state."}, "notes": ["A learned potential took the relaxation's first steps, and DFT finished it. No distortion of lower symmetry was looked for, except any that an order of spins or orbitals brings, so the crystal may be unstable against one.", "The values with spin–orbit coupling rest on a further run, with no atom moved. All the others leave it out. In our tests on six compounds, our DFT code and VASP differed by 0.01 eV per atom on average in the coupling's effect on the formation energy.", "The hull is built from a list of measured and predicted phases of these elements, in the same method. Most of those were relaxed by a learned potential and then loosely by DFT, which in a few left the potential's cell as it was.", "In our tests the cohesive energies of 22 transition metals missed by 0.4 eV per atom on average, and a compound carries its elements' errors in proportion.", "The states at the Fermi level are averaged over about 0.1 eV.", "A label such as W1 counts that element's sites, in the structure's order.", "The formation energy is relative to bcc W and fcc Al.", "Our list of phases has no other structure of this formula, so none was compared."], "values": {"formation_energy_eV_per_atom": -0.2, "energy_above_hull_meV_per_atom": 0, "cohesive_energy_eV_per_atom": 4.99, "band_gap_eV": 0.0, "states_at_fermi_level_per_eV_per_atom": 0.06, "unenhanced_sommerfeld_coefficient_mJ_per_K2_per_mol_of_atoms": 0.15, "density_g_per_cm3": 7.77, "volume_Å3_per_atom": 14.9, "magnetic_order": "none", "formation_energy_with_spin_orbit_eV_per_atom": -0.181, "band_gap_with_spin_orbit_eV": 0.0, "states_at_fermi_level_with_spin_orbit_per_eV_per_atom": 0.07, "dimensions_of_bonding": 3, "is_polar": false, "nearest_neighbours_Å": {"W–Al": 2.56, "Al–Al": 2.65}, "neighbours": {"W1": "12 Al at 2.64 to 2.96 Å [cuboctahedron]", "W2": "11 Al at 2.56 to 2.93 Å and 1 W at 3.30 Å", "Al1": "8 Al at 2.68 to 2.86 Å and 4 W (2 at 2.70, 1 at 2.76 and 1 at 2.96 Å) [cuboctahedron]", "Al2": "8 Al at 2.65 to 2.92 Å and 4 W (1 at 2.73, 2 at 2.78 and 1 at 2.80 Å) [cuboctahedron]", "Al3": "7 Al at 2.68 to 2.91 Å and 5 W (2 at 2.79, 2 at 2.84 and 1 at 2.93 Å) [cuboctahedron]", "Al4": "4 W (2 at 2.56 and 2 at 2.64 Å) and 8 Al at 2.75 to 2.92 Å [cuboctahedron]"}, "lowest_mixture_of_other_formulas": [{"formula": "WAl3", "space_group": "C2/m", "share_of_atoms": 0.955, "formation_energy_eV_per_atom": -0.199, "structure_is_by_analogy": true}, {"formula": "W3Al", "space_group": "Pm-3n", "share_of_atoms": 0.045, "formation_energy_eV_per_atom": -0.082, "structure_is_by_analogy": true}], "energy_above_that_mixture_meV_per_atom": -6}, "structure": {"cell": {"a": 9.111, "b": 3.659, "c": 10.019, "beta": 101}, "sites": [["W", "2a", 0, 0, 0], ["W", "4i", 0.0947, 0, 0.6575], ["Al", "4i", 0.1859, 0, 0.2765], ["Al", "4i", 0.2722, 0, 0.91], ["Al", "4i", 0.367, 0, 0.5429], ["Al", "4i", 0.4609, 0, 0.1802]], "relaxed_in": "r²SCAN", "before_relaxation": {"source": "a calculated one, made by putting other elements into a structure from the Materials Project or the Crystallography Open Database and relaxing it with the learned potential PET-OMat", "space_group": "C2/m", "cell": {"a": 9.149, "b": 3.707, "c": 10.047, "beta": 101.01}, "sites": [["W", "2a", 0, 0, 0], ["W", "4i", 0.0945, 0, 0.6554], ["Al", "4i", 0.1862, 0, 0.2755], ["Al", "4i", 0.2719, 0, 0.9093], ["Al", "4i", 0.3667, 0, 0.5433], ["Al", "4i", 0.4615, 0, 0.181]]}}, "notes_on_the_results": {"notes": ["The relaxed crystal is itself among the listed phases, one built by analogy with a form of Mo₃Al₈.", "No moments survive from a start with parallel spins.", "It has no gap, as the valence and conduction bands overlap, by at least 0.26 eV.", "With spin–orbit coupling it has no gap, as the valence and conduction bands overlap by at least 0.24 eV. Without it there is none, as they overlap by at least 0.26 eV. The two overlaps come from different k-points, so a change in them needn't all be the coupling's."]}, "run_times": {"relaxation_and_ground_state": ["The learned potential PET-MAD, first guess at the structure, which DFT may not use (11 atoms): 14 s on 4 vCPUs (Intel Xeon).", "Our DFT code, r²SCAN single point, 2 runs (11 atoms): 7 s (200 k-points, light settings) and 11 s (80 k-points, spin-polarised) on 4 vCPUs (AMD EPYC).", "Our DFT code, r²SCAN single point, 2 runs (11 atoms): 6 s (200 k-points, spin-polarised, light settings) and 8 s (540 k-points) on 16 vCPUs (AMD EPYC).", "Our DFT code, r²SCAN relaxation (11 atoms, 240 k-points, 6 steps): 13 s on 16 vCPUs (AMD EPYC).", "Our DFT code, r²SCAN single point with band energies, 4 runs (11 atoms, 300 k-points): from 6 s (bands at 20 k-points) to 20 s (bands at 1,235 k-points) on 16 vCPUs (AMD EPYC), summing to 43 s.", "Our DFT code, r²SCAN single point with density of states (11 atoms, 128 k-points, 1,024-point k-mesh for the density of states): 9 s on 16 vCPUs (AMD EPYC).", "Our DFT code, r²SCAN+SOC single point with density of states (11 atoms, 128 k-points, 1,024-point k-mesh for the density of states): 26 s on 16 vCPUs (AMD EPYC).", "Our DFT code, r²SCAN+SOC single point with band energies (11 atoms, 128 k-points, bands at 13 k-points): 10 s on 16 vCPUs (AMD EPYC).", "Together these used 33 vCPU-minutes."]}}